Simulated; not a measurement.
{"property": "XPS core-level shifts at a defect", "host": "zinc-blende InP", "formula": "InP", "space_group": "F-43m", "defect": "C on a site of P next to S on a site of P", "symbol": "C_P–S_P(0)", "charge": 0, "series": ["Core-level shifts of C in zinc-blende InP", "Core-level shifts of S in zinc-blende InP", "Core-level shifts of the host's atoms around a guest on a site of P next to S on a site of P in zinc-blende InP"], "method": "Every value is calculated by DFT, and not measured, in the plane-wave PAW program VASP 6.6.1. The cell has 216 sites, on a lattice from r²SCAN in our DFT code, with one mean-value k-point, a cutoff of 410 eV and the PAW files C, In, P_GW and S_GW. The In that gets a hole has In_d instead, whose d shell is in the valence, both with the hole and without, but not in the relaxation or the table of atoms. The start is the lowest state of this charge in an earlier search of many sites, shapes and spins, in r²SCAN and HSE06. Its relaxation is in the meta-GGA r²SCAN, as a closed shell. That state's bonds, charges and core levels are used to choose at most three atoms, within 5.5 Å of the defect. On that structure, r²SCAN, the screened hybrid HSE06 and the GGA PBEsol give each one's binding energy as the difference of two total energies (ΔSCF), without and with a whole core hole. Its electron leaves the cell, the valence electrons relax, and the atoms and the other core electrons are held. The hole has no spin, and there is no spin–orbit coupling. Such an energy holds a constant of the PAW file, so only its shift is given, from a reference in the same supercell. Our own code aligns each cell with the perfect one by its far atoms' core levels, and takes out the potential of a charged defect's images, as Kumagai and Oba's point charges (Phys. Rev. B 89, 195205) in the crystal's calculated static permittivity. Bader charges are from critic2, with the smooth valence density summed in the whole density's basins, so they can differ from all-electron ones. The warm-ups start from neutral atoms' density, which in a charged cell draws a harmless warning from VASP's mixer (BRMIX).", "definitions": "A positive shift is to a higher binding energy. It's that between two peaks of one sample, with one Fermi level, in the limit of few defects. A defect that moves the Fermi level also moves all the peaks together, which isn't counted. A charged defect's own potential is counted, with no screening by free carriers or by a nearby defect of the other sign. The initial-state part is from the Kohn–Sham core level in the ground state, and the screening part is the rest, which is negative where the electrons screen the hole better than at the reference. The final state is the one that an SCF with a closed shell reached, and there are no satellites, widths or intensities. Few atoms lie beside a dilute defect, so a shift doesn't show that its peak could be seen. A small v is a vacancy.", "lab_check": "This method missed its lab check, whose mark was a mean miss of 25%. On 36 shifts of a host's atom with one or two known bonds changed, r²SCAN's mean miss was 0.63 eV, or 56% of the measured shifts' mean size (59% in HSE06 and 52% in PBEsol). Of the 34 that were measured at 0.3 eV or more, it gave 33 the right sign and 1 almost no shift, but it gave the smaller shift of Si–H in silicon the wrong sign. All are lines of O, C, Si, Ge or As, so no metal's line was checked, and none was measured at a lone defect in a bulk crystal. They are of the same bond at a surface, at an interface or in a film, where its strain, screening and charge differ. Our shift was too large in 13 of the 14 where our defect was charged (mostly O–H), and too small in 15 of the 22 where it was neutral. On 6 shifts between two forms of a guest, mostly in heavily doped or implanted samples, r²SCAN's mean miss was 2.55 eV (89%), with every sign right. Most of that miss is from two shifts in SiO₂ between forms of opposite charge, which it made about 2.5 times too large.", "known_error": "In our tests in r²SCAN, a cell about twice as large moved 35 shifts at 16 charged defects by a mean 0.02 eV (1.5% of their mean size) and at most 0.08, and 12 shifts at 6 neutral ones by a mean 0.04 eV (6%) and at most 0.15, at a deep defect in silicon. A cutoff of 600 eV with harder PAW files for the light elements moved 20 shifts by a mean 0.01 eV (0.7%). Like atoms' core levels in the perfect cells differ by up to 0.04 eV, and mostly by under 0.01, so a shift of under 0.1 eV means little. Searching 61 defects again, with three times the random moves, found a lower state at 7 of their 183 stable charges (4%).", "notes": ["With one k-point, atoms that should be alike beside a deep defect in silicon can differ in their places and shifts, and the most shifted of them is the one given. This host's narrow gap probably gives it the same error.", "In our tests on a few gas molecules, the frozen core of this PAW file for S made S 2p shifts about 6% larger than all-electron ΔSCF's in PySCF."], "lines": [{"line": "C 1s", "atom": "C1", "which": "the defect's own C", "neighbours_in_r²SCAN": "4 In at 2.21 to 2.24 Å", "Bader_charge_in_r²SCAN_e": -1.15, "against": "the line of C_P(-1) in the same crystal", "shift_eV": {"r²SCAN": 0.31, "HSE06": 0.31, "PBEsol": 0.29}, "agreement_between_methods": "The three methods agree on the sign. They span 0.02 eV, or 7% of their mean size.", "parts_in_r²SCAN_eV": {"initial_state": 0.3, "screening": 0.01}, "alignment_and_images_included_in_r²SCAN_eV": 0.17, "reference_sites_in_r²SCAN": [{"neighbours": "4 In at 2.23 Å", "Bader_charge_e": -1.15}]}, {"line": "S 2p", "atom": "S2", "which": "the defect's own S", "neighbours_in_r²SCAN": "4 In at 2.63 to 2.75 Å", "Bader_charge_in_r²SCAN_e": -0.89, "against": "the line of S_P(+1) in the same crystal", "shift_eV": {"r²SCAN": -0.33, "HSE06": -0.34, "PBEsol": -0.31}, "agreement_between_methods": "The three methods agree on the sign. They span 0.03 eV, or 9% of their mean size.", "parts_in_r²SCAN_eV": {"initial_state": -0.33, "screening": 0.0}, "alignment_and_images_included_in_r²SCAN_eV": -0.2, "reference_sites_in_r²SCAN": [{"neighbours": "4 In at 2.64 to 2.65 Å", "Bader_charge_e": -0.88}]}, {"line": "In 3d", "atom": "In3", "which": "the In whose bonds the defect changes most, or one of several such, which is on or near a site of its own, 2.2 Å from the nearest part of the defect", "neighbours_in_r²SCAN": "1 C at 2.21 Å, 2 P at 2.58 Å and 1 S at 2.75 Å", "Bader_charge_in_r²SCAN_e": 0.94, "against": "the line of In in the perfect crystal", "shift_eV": {"r²SCAN": 0.08, "HSE06": 0.09, "PBEsol": 0.07}, "agreement_between_methods": "The three methods agree that it's within 0.1 eV of zero. They span 0.02 eV.", "parts_in_r²SCAN_eV": {"initial_state": 0.0, "screening": 0.08}, "alignment_and_images_included_in_r²SCAN_eV": -0.03, "reference_sites_in_r²SCAN": [{"neighbours": "4 P at 2.56 Å", "Bader_charge_e": 0.82}]}], "structure_in_r²SCAN": {"shape": "One C lies on a 4-fold site of P, with 4 In at 2.21 to 2.24 Å. One S lies on a 4-fold site of P, with 4 In at 2.63 to 2.75 Å. Those two atoms are 4.13 Å apart.", "largest_force_eV_per_Å": 0.02, "triplet_above_the_closed_shell_at_this_structure_and_k_point_eV": 1.65, "references": {"C_P(-1)": "One C lies on a 4-fold site of P, with 4 In at 2.23 Å.", "S_P(+1)": "One S lies on a 4-fold site of P, with 4 In at 2.64 to 2.65 Å."}, "primitive_cell_Å": ["2.9534 -2.9534 0.0000", "-2.9534 0.0000 -2.9533", "2.9534 2.9534 0.0000"], "supercell_matrix": [[-3, -6, -3], [-3, 0, 3], [-3, 0, -3]], "nearest_image_Å": 17.7}, "run_times": ["r²SCAN relaxation in VASP, with core levels and a triplet's single point, 3 runs (216 atoms): 1,301 to 1,819 s each on 16 vCPUs (AMD EPYC, Intel Xeon).", "r²SCAN relaxation of the perfect cell in VASP, with core levels (216 atoms): 463 s on 16 vCPUs (Intel Xeon).", "r²SCAN single point in VASP, and its Bader charges in critic2, 4 runs (216 atoms): 436 to 1,219 s each on 16 vCPUs (AMD EPYC).", "r²SCAN single points without a core hole and with each, in VASP, from a semilocal warm-up, 6 runs (216 atoms): 1,281 to 2,858 s each on 16 vCPUs (AMD EPYC).", "HSE06 single point without a core hole, in VASP, from a semilocal warm-up, 6 runs (216 atoms): 1,694 to 3,841 s each on 16 vCPUs (AMD EPYC, Intel Xeon).", "HSE06 single point with a core hole, in VASP, from a semilocal warm-up, 7 runs (216 atoms): 2,378 to 3,643 s each on 16 vCPUs (AMD EPYC, Intel Xeon).", "PBEsol single points without a core hole and with each, in VASP, from a semilocal warm-up, 6 runs (216 atoms): 497 to 1,213 s each on 16 vCPUs (AMD EPYC).", "PBEsol single point without a core hole, in VASP, from a semilocal warm-up (216 atoms): 196 s on 16 vCPUs (Intel Xeon)."]}